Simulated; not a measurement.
{"formula": "Sr2MgBiSb", "space_group": "Cmc2_1", "property": "point defect", "of": {"defect": "O on Sb's site"}, "method": {"name": "HSE06 supercell at one k-point, with the atoms held where r²SCAN+rVV10 left them after a search in PBEsol, and corrected for its size", "program": "VASP 6.6.1, with our DFT code for the band gap and the permittivities, and pydefect 0.10.1 for the correction"}, "notes": ["Charges from +1 to −1 were calculated, in a supercell of 50 atoms whose images lie 12.2 Å apart. There, at one mean-value k-point, away from Γ, VASP relaxed twelve defect structures with PBEsol, and then, with r²SCAN+rVV10, the best at each charge that the defect held. A relaxation stops, often at its first step in the second functional, once it is predicted to gain under 4 meV more in the first or 8 meV in the second, and that gain is counted. One that runs out of steps may have up to 50 meV left. The size correction (after Kumagai and Oba) uses a static permittivity of 14.9 to 15.8 by axis.", "Only the nearest neighbours are listed, so longer bonds may be left out.", "The remaining notes are on the crystal's structure and ground state.", "Without spin–orbit coupling, the gap in r²SCAN+rVV10 of a compound of Pb, Bi or Po can be far wider than the real one, as it is in PbTe and Bi₂Te₃.", "With spin–orbit coupling a gap in r²SCAN+rVV10 is usually too narrow, so it needn't be nearer the real one than the gap without."], "caution": "Some of these results are doubtful; see the notes after them.", "structure": {"cell": {"a": 4.822, "b": 18.128, "c": 7.845}, "sites": [["Sr", "4a", 0, 0.0262, 0], ["Sr", "4a", 0, 0.1993, 0.3149], ["Mg", "4a", 0, 0.4051, 0.1557], ["Bi", "4a", 0, 0.173, 0.7501], ["Sb", "4a", 0, 0.4371, 0.7875]], "relaxed_in": "r²SCAN+rVV10", "starting_structure": "a calculated one from the Open Quantum Materials Database"}, "values": {"host_band_gap_eV": 1.18, "stable_charges": [1, 0, -1], "transition_levels": [{"charges": "+1/0", "above_valence_band_eV": 0.78, "below_conduction_band_eV": 0.39}, {"charges": "0/-1", "above_valence_band_eV": 1.09, "below_conduction_band_eV": 0.09}]}, "ground_state": {"method": "r²SCAN+rVV10", "program": "our DFT code", "energy_above_hull_meV_per_atom": 0, "magnetic_order": "none"}, "notes_on_the_results": {"notes": ["VASP then ran HSE06 on three of the defect's structures and on the perfect cell, with the atoms held. Those are the states that were stable in r²SCAN or might become so, and the hybrid hasn't tested any other charge. The valence-band top is the perfect cell's highest level, moved by r²SCAN's step from its k-point to the true top, and the gap of 1.2 eV is HSE06's by our DFT code. These values leave out spin–orbit coupling, which narrows the ground state's gap by 0.34 eV.", "As the Fermi level rises through the gap, the defect's charge goes from +1 to 0, then −1. (+1/0) lies 0.78 eV above the valence-band top and 0.39 eV below the conduction-band bottom. (0/−1) lies 1.09 eV above the valence-band top and 0.09 eV below the conduction-band bottom.", "Counting from the valence-band top, the study from r²SCAN+rVV10's energies, in the same gap, has (+1/0) at 0.69 eV; (0/−1) at 1.11 eV.", "At a charge of +1, it has 2 Mg at 2.03 Å and 2 Sr at 2.59 Å, where Sb had 2 Mg at 2.95 to 3.04 Å and 6 Sr at 3.35 to 3.46 Å (of which 4 Sr are now 3.96 to 4.51 Å away), and lies 1.3 Å off the site. At a charge of 0, with one unpaired electron and 68% of the atoms' spin on one Mg, two Bi, one O and two Sr, it has 1 Mg at 1.97 Å and 3 Sr at 2.44 to 2.50 Å, where Sb had 2 Mg at 2.95 to 3.04 Å and 6 Sr at 3.35 to 3.46 Å (of which 3 Sr are now 3.77 to 4.99 Å away and 1 Mg is now 4.33 Å away), and lies 1.4 Å off the site, and 2 Sr atoms have moved 0.8 Å towards the defect's site. At a charge of −1, it has 1 Mg at 1.95 Å and 3 Sr at 2.41 to 2.44 Å, where Sb had 2 Mg at 2.95 to 3.04 Å and 6 Sr at 3.35 to 3.46 Å (of which 3 Sr are now 3.81 to 5.09 Å away and 1 Mg is now 4.12 Å away), and lies 1.6 Å off the site, and 2 Sr atoms have moved 0.8 to 0.9 Å towards the defect's site.", "The level (0/−1) lies so near the conduction-band bottom that the charge −1 may not be stable."], "on_the_method": {"known_error": "Twenty donors' levels were 0.13 eV from measured ones on average, but the eight deeper than 0.1 eV were 0.3 off and the worst 1.2."}}, "run_times": {"this_property": ["Our DFT code, r²SCAN single point, 2 runs (10 atoms): 14 s (36 k-points) and 28 s (144 k-points) on 4 vCPUs (AMD EPYC).", "Our DFT code, r²SCAN single point with band energies, 2 runs (10 atoms, 36 k-points): 17 s (bands at 17 k-points) and 34 s (bands at 62 k-points) on 4 vCPUs (AMD EPYC).", "Our DFT code, HSE06 single point with band energies (10 atoms, 48 k-points, bands at 1 k-point): 2.0 min on 16 vCPUs (AMD EPYC).", "Our DFT code, r²SCAN single point with band energies (10 atoms, 48 k-points, bands at 4 k-points): 8 s on 4 vCPUs (AMD EPYC).", "Our DFT code, r²SCAN DFPT Γ-point phonons, permittivity and Born charges with their ground state (10 atoms, 80 k-points, 270-point k-mesh for the density and further k-points of its own for the field's response): 1.7 min on 16 vCPUs (AMD EPYC).", "pydefect, finite-size charge corrections, 13 runs: 2 s each on 4 vCPUs, summing to 26 s.", "Its runs, timed or not, include those on the perfect crystal, and the semilocal search for the defect's structures."]}}